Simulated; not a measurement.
{"material": "Pmmn Cu₃Al(001) on I4₁md NbP(001)", "family": "joints between two conductors", "design": {"substrate": "NbP", "film": "Cu3Al", "fit": 1}, "method": "One abrupt interface between two stoichiometric slabs in vacuum, at 0 K, with the film strained to the substrate. Indices are on the axes of each space group's standard setting. Each crystal was relaxed beforehand in r²SCAN+rVV10 in VASP. The learned potential PET-MAD ranked its faces and endings, and with D3 chose the arrangement, and but for magnetic metals and some other magnets set the film's thinning and inner displacements and each slab's far face, which DFT holds as they are. On earlier builds of our DFT code (PAW, 480 eV, dipole correction), r²SCAN+rVV10 first relaxed up to 6 Å on each side of the interface, and the same atoms of each slab alone, for up to three pairs of endings. The reported pair is the one that then had the highest work of separation less the cost of its two cuts, which is the potential's less what the bare slabs gain in DFT. The (001) of NbP is cut with its metal outermost. Wherever its bare slab's outer plane isn't yet wholly of P, the method starts that slab again with its outer bilayer slid and turned over, so that each Nb lies over an atom of P in the next bilayer, and each P over one of Nb. The film is then joined to the substrate again. PET-MAD, with D3, tries 48 placings of the two relaxed slabs as rigid bodies, and r²SCAN+rVV10 relaxes the best. That cell ends 0.24 J/m² above the first, so the first is reported. In the reported joined cell, NbP's outer plane is still wholly of Nb. The other bare slab is the search's own, and may not be its lowest.", "check_against_measurements": {"summary": "The works were compared with published values for 30 pairs. The 6 pairs of solid elements, whose values rest on estimated surface energies, were 0.27 J/m² off (root mean square), but the 24 of a metal on a carbide, nitride or boride, mostly measured as liquid drops and then raised by 28% (the median by which the solid metals' calculated surface energies exceed their liquids' measured surface tensions), were 1.3 J/m² too high on average, and their differences hardly beat predicting none (1.15 against 1.26 J/m²). The work functions of 41 faces, nearly all of elements, were 0.31 eV off, and 0.11 eV too low on average. Works between other compounds, and the distance, are unchecked. About a fifth of the library was added after this comparison: most of its magnets, ordered alloys and semimetals, every crystal of over 24 atoms, and those with Pr, Nd or a noble gas.", "properties": {"work of separation": {"bar": "missed, with an error in a change of 1.18 J/m², against a bar of 0.45 and 1.44 for predicting no change", "least_change_taken_as_resolved": "1.45 J/m²"}, "contact potential": {"bar": "missed, with an error in a change of 0.41 eV, against a bar of 0.30 and 0.82 for predicting no change", "least_change_taken_as_resolved": "0.45 eV"}}}, "warnings": ["Nothing tests how far the two crystals would react in time, or whether this interface could be grown. Other faces, endings or oxygen contents can give very different values."], "caution": "Some of these results are doubtful; see the notes after them.", "substrate": {"formula": "NbP", "space_group": "I4_1md", "lattice_lengths_A": [3.334, 3.334, 11.399], "face": "(001)", "cells_in_the_ending": 1, "outer_planes_before_relaxing": "Nb, P at 0.9 Å, Nb at 2.8 Å", "on_the_relaxed_bare_face": "each element's outermost atom lies at a depth of 0.0 Å for P and 0.9 Å for Nb", "bare_work_function_eV": 4.6}, "film": {"formula": "Cu3Al", "space_group": "Pmmn", "lattice_lengths_A": [4.175, 5.096, 4.498], "face": "(001)", "cells_in_the_ending": 1, "outer_planes_before_relaxing": "Cu₂, CuAl at 0.8 Å, CuAl at 2.3 Å", "on_the_relaxed_bare_face": "each element's outermost atom lies at a depth of 0.0 Å for Cu and 0.5 Å for Al", "note": "The lattice lengths are the unstrained crystal's, and the bare levels the strained film's.", "bare_work_function_eV": 4.93}, "fit": "5 cells of Cu₃Al(001) on 10 of NbP(001), with [110] along [010], in 111.2 Å² and 220 atoms; the film is strained by +3.3% and +1.2% in the plane and −1.5% along its normal", "values": {"work_of_separation_J_per_m2": 2.2, "shortest_distance_across_A": 2.48, "contact_potential_eV": 0.32}, "standard_errors": {"work_of_separation_J_per_m2": 0.03, "shortest_distance_across_A": 0.02, "contact_potential_eV": 0.14}, "definitions": {"work_of_separation_J_per_m2": "The energy to part the interface into two relaxed slabs, with the film still strained.", "shortest_distance_across_A": "The shortest distance between an atom of the substrate and one of the film.", "contact_potential_eV": "The film's work function less the substrate's, on the bare faces that join.", "standard_errors": "Rough allowances for tied endings, a field in a slab, charge in r²SCAN's bands or a semimetal's gap on the k-mesh. They aren't statistical, and leave out the method's own error."}, "search": ["the learned potential PET-MAD, with D3's dispersion, relaxed 32 placings of 2 pairs of endings, and has a work of separation of 3.92 J/m² for this one, against its own bare slabs", "NbP ends, before relaxing and in one cell of its face, in Nb, P at 0.9 Å, Nb at 2.8 Å", "Cu₃Al ends, before relaxing and in one cell of its face, in Cu₂, CuAl at 0.8 Å, CuAl at 2.3 Å"], "other_endings": ["ranked 0.09 J/m² behind, before the first pair was started again, was the pair with Cu₃Al ending in CuAl, Cu₂ at 0.8 Å, Cu₂ at 2.2 Å", "only the first pair of endings was started again, so the others' values aren't given", "another pair of endings tied with the first, in that ranking or in the potential's alone"], "bonding": "shortest distance across 2.48 Å (Cu–Nb, the film's atom first); contacts within 1.17 times their covalent radii and 0.7 Å of both atoms' shortest: Cu–Nb 20.7 per nm² at 2.48–3.27 Å, Al–Nb 10.8 per nm² at 2.98–3.16 Å", "structure": {"cell_A": [[6.669, 0.0, 0.0], [0.0, 16.672, 0.0], [0.0, 0.0, 40.32]], "symbols": "P Nb P Nb P Nb P Nb P Nb P Nb P Nb P Nb P Nb P Nb P Nb P Nb P Nb P Nb P Nb P Nb P Nb P Nb P Nb P Nb P Nb P Nb P Nb P Nb P Nb P Nb P Nb P Nb P Nb P Nb P Nb P Nb P Nb P Nb P Nb P Nb P Nb P Nb P Nb P Nb P Nb P Nb P Nb P Nb P Nb P Nb P Nb P Nb P Nb P Nb Cu Cu Cu Al Al Cu Cu Cu Cu Cu Cu Al Al Cu Cu Cu Cu Cu Cu Al Al Cu Cu Cu Cu Cu Cu Al Al Cu Cu Cu Cu Cu Cu Al Al Cu Cu Cu Cu Cu Cu Al Al Cu Cu Cu Cu Cu Cu Al Al Cu Cu Cu Cu Cu Cu Al Al Cu Cu Cu Cu Cu Cu Al Al Cu Cu Cu Cu Cu Cu Al Al Cu Cu Cu Cu Cu Cu Al Al Cu Cu Cu Cu Cu Cu Al Al Cu Cu Cu Cu Cu Cu Al Al Cu Cu Cu Cu Cu Cu Al Al Cu Cu Cu Cu Cu Cu Al Al Cu Cu Cu", "substrate_atoms": 100, "positions_from_the_learned_potential_A": [[1.67, 1.66, 7.35], [3.34, 3.33, 8.23], [0.0, 1.66, 10.17], [1.67, 3.33, 11.13], [0.0, 0.0, 13.02], [1.67, 1.67, 13.97], [1.67, 16.67, 15.86], [3.33, 1.67, 16.8], [1.66, 1.68, 18.69], [3.32, 3.36, 19.44], [1.67, 4.99, 7.35], [3.34, 6.66, 8.23], [0.0, 4.99, 10.17], [1.67, 6.66, 11.13], [0.0, 3.33, 13.02], [1.67, 5.0, 13.97], [1.65, 3.34, 15.86], [3.31, 5.0, 16.81], [1.59, 4.96, 18.71], [3.22, 6.61, 19.57], [1.67, 8.33, 7.35], [3.34, 9.99, 8.23], [0.0, 8.33, 10.17], [1.67, 10.0, 11.13], [0.0, 6.67, 13.02], [1.67, 8.34, 13.97], [1.65, 6.67, 15.88], [3.32, 8.34, 16.81], [1.68, 8.41, 18.72], [3.42, 10.08, 19.59], [1.67, 11.66, 7.35], [3.34, 13.33, 8.23], [0.0, 11.66, 10.17], [1.67, 13.33, 11.13], [0.0, 10.0, 13.02], [1.67, 11.67, 13.97], [1.66, 10.0, 15.87], [3.34, 11.67, 16.83], [1.63, 11.62, 18.73], [3.3, 13.3, 19.57], [1.67, 15.0, 7.35], [3.34, 16.66, 8.23], [0.0, 15.0, 10.17], [1.67, 16.67, 11.13], [0.0, 13.34, 13.02], [1.67, 15.0, 13.97], [1.67, 13.33, 15.87], [3.34, 15.0, 16.8], [1.73, 15.05, 18.7], [3.37, 0.03, 19.67], [5.0, 1.66, 7.35], [0.0, 3.33, 8.23], [3.34, 1.66, 10.17], [5.0, 3.33, 11.13], [3.33, 0.0, 13.02], [5.0, 1.67, 13.97], [5.0, 16.67, 15.86], [6.66, 1.67, 16.8], [4.99, 1.66, 18.69], [6.6, 3.32, 19.65], [5.0, 4.99, 7.35], [0.0, 6.66, 8.23], [3.34, 4.99, 10.17], [5.0, 6.66, 11.13], [3.33, 3.33, 13.02], [5.0, 5.0, 13.97], [4.99, 3.34, 15.86], [6.65, 5.01, 16.8], [5.0, 5.04, 18.71], [0.03, 6.72, 19.57], [5.0, 8.33, 7.35], [0.0, 9.99, 8.23], [3.34, 8.33, 10.17], [5.0, 10.0, 11.13], [3.33, 6.67, 13.02], [5.0, 8.34, 13.97], [4.98, 6.67, 15.87], [6.65, 8.34, 16.83], [4.94, 8.27, 18.74], [6.57, 9.94, 19.59], [5.0, 11.66, 7.35], [0.0, 13.33, 8.23], [3.34, 11.66, 10.17], [5.0, 13.33, 11.13], [3.33, 10.0, 13.02], [5.0, 11.67, 13.97], [4.99, 10.0, 15.88], [0.0, 11.67, 16.81], [5.05, 11.74, 18.73], [0.09, 13.4, 19.58], [5.0, 15.0, 7.35], [0.0, 16.66, 8.23], [3.34, 15.0, 10.17], [5.0, 16.67, 11.13], [3.33, 13.34, 13.02], [5.0, 15.0, 13.97], [5.01, 13.33, 15.87], [0.01, 15.01, 16.81], [4.99, 14.99, 18.71], [0.02, 16.66, 19.45], [2.65, 0.93, 32.97], [4.67, 15.93, 32.97], [0.33, 0.1, 32.44], [2.33, 15.1, 32.53], [1.66, 1.77, 30.87], [3.66, 0.1, 30.86], [1.34, 15.93, 30.23], [3.32, 14.28, 30.23], [2.67, 0.93, 28.72], [4.66, 15.94, 28.72], [0.33, 0.1, 28.04], [2.33, 15.1, 28.03], [1.66, 1.77, 26.56], [3.66, 0.1, 26.55], [1.31, 15.95, 25.89], [3.33, 14.26, 25.9], [2.63, 0.97, 24.38], [4.69, 15.88, 24.35], [0.35, 0.08, 23.7], [2.31, 15.12, 23.83], [1.66, 1.75, 21.58], [3.66, 0.14, 22.31], [1.44, 15.87, 21.55], [3.44, 14.41, 21.82], [5.32, 4.27, 32.97], [0.67, 2.59, 32.97], [2.99, 3.43, 32.44], [5.0, 1.76, 32.53], [4.33, 5.1, 30.87], [6.33, 3.43, 30.86], [4.01, 2.59, 30.23], [5.99, 0.94, 30.23], [5.33, 4.27, 28.72], [0.66, 2.6, 28.72], [2.99, 3.43, 28.04], [5.0, 1.77, 28.03], [4.33, 5.1, 26.56], [6.33, 3.43, 26.55], [3.98, 2.63, 25.89], [6.01, 0.9, 25.89], [5.29, 4.32, 24.33], [0.68, 2.56, 24.39], [2.96, 3.44, 23.69], [5.0, 1.76, 23.85], [4.19, 5.06, 21.92], [6.33, 3.37, 22.3], [4.04, 2.52, 21.7], [5.94, 0.99, 21.66], [3.99, 10.94, 32.97], [6.0, 9.26, 32.97], [1.66, 10.1, 32.44], [3.66, 8.43, 32.53], [3.0, 11.77, 30.87], [5.0, 10.1, 30.86], [2.67, 9.26, 30.23], [4.65, 7.61, 30.23], [4.0, 10.93, 28.72], [5.99, 9.27, 28.72], [1.66, 10.1, 28.04], [3.66, 8.43, 28.03], [3.0, 11.77, 26.56], [5.0, 10.1, 26.55], [2.67, 9.27, 25.89], [4.66, 7.6, 25.9], [4.01, 10.92, 24.36], [5.98, 9.27, 24.37], [1.66, 10.11, 23.79], [3.67, 8.42, 23.74], [3.07, 11.75, 22.1], [5.0, 10.09, 22.1], [2.51, 9.13, 21.73], [4.64, 7.67, 21.51], [1.32, 7.6, 32.97], [3.34, 5.93, 32.97], [5.66, 6.77, 32.44], [0.99, 5.1, 32.53], [0.33, 8.44, 30.87], [2.33, 6.77, 30.86], [0.0, 5.93, 30.23], [1.99, 4.28, 30.23], [1.33, 7.6, 28.72], [3.33, 5.93, 28.72], [5.66, 6.77, 28.04], [0.99, 5.1, 28.03], [0.33, 8.44, 26.56], [2.33, 6.77, 26.55], [6.66, 5.94, 25.89], [2.01, 4.25, 25.89], [1.33, 7.62, 24.34], [3.32, 5.92, 24.34], [5.62, 6.81, 23.78], [1.02, 5.07, 23.81], [0.24, 8.4, 22.11], [2.21, 6.73, 22.14], [6.5, 5.76, 21.85], [1.85, 4.34, 21.47], [6.66, 14.27, 32.97], [2.0, 12.6, 32.97], [4.33, 13.44, 32.44], [6.33, 11.77, 32.53], [5.66, 15.1, 30.87], [1.0, 13.44, 30.86], [5.34, 12.59, 30.23], [0.65, 10.94, 30.23], [6.67, 14.27, 28.72], [1.99, 12.6, 28.72], [4.33, 13.44, 28.04], [6.33, 11.77, 28.03], [5.66, 15.1, 26.56], [1.0, 13.44, 26.55], [5.34, 12.61, 25.9], [0.66, 10.93, 25.89], [6.66, 14.27, 24.33], [1.99, 12.58, 24.35], [4.35, 13.39, 23.79], [6.32, 11.77, 23.76], [5.76, 15.12, 21.9], [1.1, 13.45, 22.15], [5.33, 12.55, 21.59], [0.77, 11.06, 21.69]], "relaxed_positions_A": [[1.67, 1.66, 7.35], [3.34, 3.33, 8.23], [0.0, 1.66, 10.17], [1.67, 3.33, 11.13], [0.0, 0.0, 13.02], [1.67, 1.67, 13.97], [1.67, 16.67, 15.86], [3.34, 1.67, 16.8], [1.67, 1.68, 18.71], [3.3, 3.36, 19.52], [1.67, 4.99, 7.35], [3.34, 6.66, 8.23], [0.0, 4.99, 10.17], [1.67, 6.66, 11.13], [0.0, 3.33, 13.02], [1.67, 5.0, 13.97], [1.66, 3.34, 15.86], [3.31, 5.0, 16.81], [1.59, 4.97, 18.73], [3.23, 6.61, 19.64], [1.67, 8.33, 7.35], [3.34, 9.99, 8.23], [0.0, 8.33, 10.17], [1.67, 10.0, 11.13], [0.0, 6.67, 13.02], [1.67, 8.34, 13.97], [1.65, 6.67, 15.87], [3.32, 8.34, 16.83], [1.68, 8.4, 18.75], [3.41, 10.08, 19.66], [1.67, 11.66, 7.35], [3.34, 13.33, 8.23], [0.0, 11.66, 10.17], [1.67, 13.33, 11.13], [0.0, 10.0, 13.02], [1.67, 11.67, 13.97], [1.67, 10.0, 15.87], [3.34, 11.68, 16.83], [1.65, 11.63, 18.76], [3.33, 13.31, 19.62], [1.67, 15.0, 7.35], [3.34, 16.66, 8.23], [0.0, 15.0, 10.17], [1.67, 16.67, 11.13], [0.0, 13.34, 13.02], [1.67, 15.0, 13.97], [1.68, 13.34, 15.87], [3.35, 15.0, 16.81], [1.74, 15.05, 18.73], [3.38, 0.03, 19.72], [5.0, 1.66, 7.35], [0.0, 3.33, 8.23], [3.34, 1.66, 10.17], [5.0, 3.33, 11.13], [3.33, 0.0, 13.02], [5.0, 1.67, 13.97], [5.01, 16.67, 15.86], [6.66, 1.67, 16.81], [5.0, 1.67, 18.73], [6.61, 3.32, 19.7], [5.0, 4.99, 7.35], [0.0, 6.66, 8.23], [3.34, 4.99, 10.17], [5.0, 6.66, 11.13], [3.33, 3.33, 13.02], [5.0, 5.0, 13.97], [4.99, 3.34, 15.86], [6.65, 5.01, 16.81], [5.0, 5.03, 18.73], [0.01, 6.72, 19.63], [5.0, 8.33, 7.35], [0.0, 9.99, 8.23], [3.34, 8.33, 10.17], [5.0, 10.0, 11.13], [3.33, 6.67, 13.02], [5.0, 8.34, 13.97], [4.99, 6.67, 15.87], [6.66, 8.34, 16.83], [4.94, 8.28, 18.76], [6.59, 9.94, 19.66], [5.0, 11.66, 7.35], [0.0, 13.33, 8.23], [3.34, 11.66, 10.17], [5.0, 13.33, 11.13], [3.33, 10.0, 13.02], [5.0, 11.67, 13.97], [5.0, 10.01, 15.88], [0.01, 11.67, 16.83], [5.06, 11.73, 18.75], [0.09, 13.41, 19.65], [5.0, 15.0, 7.35], [0.0, 16.66, 8.23], [3.34, 15.0, 10.17], [5.0, 16.67, 11.13], [3.33, 13.34, 13.02], [5.0, 15.0, 13.97], [5.02, 13.34, 15.87], [0.02, 15.01, 16.81], [5.01, 15.0, 18.74], [0.03, 16.67, 19.52], [2.66, 0.92, 33.08], [4.67, 15.92, 33.08], [0.33, 0.08, 32.55], [2.33, 15.09, 32.64], [1.67, 1.75, 30.98], [3.67, 0.08, 30.97], [1.34, 15.91, 30.34], [3.32, 14.26, 30.34], [2.67, 0.92, 28.83], [4.66, 15.92, 28.83], [0.33, 0.09, 28.15], [2.33, 15.09, 28.14], [1.67, 1.75, 26.67], [3.67, 0.09, 26.66], [1.31, 15.94, 25.98], [3.34, 14.24, 25.99], [2.64, 0.95, 24.47], [4.7, 15.87, 24.44], [0.36, 0.07, 23.76], [2.31, 15.1, 23.91], [1.66, 1.72, 21.61], [3.65, 0.11, 22.36], [1.43, 15.81, 21.61], [3.41, 14.36, 21.88], [5.33, 4.25, 33.08], [0.67, 2.58, 33.08], [3.0, 3.42, 32.55], [5.0, 1.75, 32.64], [4.33, 5.09, 30.98], [6.33, 3.42, 30.97], [4.01, 2.58, 30.34], [5.99, 0.93, 30.34], [5.34, 4.25, 28.83], [0.66, 2.58, 28.83], [3.0, 3.42, 28.15], [5.0, 1.75, 28.14], [4.33, 5.09, 26.67], [6.33, 3.42, 26.66], [3.99, 2.61, 25.97], [6.01, 0.89, 25.98], [5.3, 4.3, 24.43], [0.69, 2.55, 24.47], [2.96, 3.43, 23.76], [5.0, 1.74, 23.92], [4.24, 5.02, 21.97], [6.34, 3.35, 22.36], [4.05, 2.5, 21.76], [5.93, 0.96, 21.73], [3.99, 10.92, 33.08], [6.01, 9.25, 33.08], [1.66, 10.09, 32.55], [3.67, 8.42, 32.64], [3.0, 11.76, 30.98], [5.0, 10.09, 30.97], [2.68, 9.25, 30.34], [4.66, 7.6, 30.34], [4.0, 10.92, 28.83], [6.0, 9.25, 28.83], [1.66, 10.09, 28.15], [3.67, 8.42, 28.14], [3.0, 11.75, 26.67], [5.0, 10.09, 26.66], [2.67, 9.26, 25.98], [4.65, 7.58, 25.99], [4.01, 10.91, 24.45], [5.99, 9.26, 24.46], [1.66, 10.09, 23.87], [3.68, 8.41, 23.83], [3.05, 11.74, 22.17], [4.99, 10.07, 22.17], [2.53, 9.12, 21.79], [4.64, 7.64, 21.59], [1.32, 7.59, 33.08], [3.34, 5.91, 33.08], [5.67, 6.75, 32.55], [1.0, 5.08, 32.64], [0.33, 8.42, 30.98], [2.33, 6.75, 30.97], [0.01, 5.91, 30.34], [1.99, 4.26, 30.34], [1.34, 7.59, 28.83], [3.33, 5.92, 28.83], [5.67, 6.75, 28.15], [1.0, 5.09, 28.14], [0.33, 8.42, 26.67], [2.33, 6.75, 26.66], [6.66, 5.94, 25.98], [2.02, 4.24, 25.98], [1.34, 7.6, 24.44], [3.34, 5.91, 24.44], [5.63, 6.79, 23.86], [1.02, 5.05, 23.9], [0.24, 8.39, 22.19], [2.24, 6.72, 22.22], [6.54, 5.77, 21.91], [1.86, 4.33, 21.55], [6.66, 14.26, 33.08], [2.01, 12.58, 33.08], [4.33, 13.42, 32.55], [6.33, 11.75, 32.64], [5.67, 15.09, 30.98], [1.0, 13.42, 30.97], [5.34, 12.58, 30.34], [0.66, 10.93, 30.34], [6.67, 14.25, 28.83], [2.0, 12.59, 28.83], [4.33, 13.42, 28.15], [6.33, 11.75, 28.14], [5.67, 15.09, 26.67], [1.0, 13.42, 26.66], [5.34, 12.59, 25.99], [0.66, 10.91, 25.99], [6.65, 14.26, 24.43], [1.99, 12.57, 24.45], [4.36, 13.38, 23.86], [6.32, 11.75, 23.84], [5.71, 15.1, 21.94], [1.07, 13.41, 22.23], [5.33, 12.5, 21.64], [0.76, 11.01, 21.76]], "largest_force_eV_per_A": 0.028}, "notes_on_the_results": {"warnings": ["Alone, the slab of NbP has rearranged, moving an atom of Nb by 2.0 Å. Its bare levels are that slab's, and the work is measured against it.", "The new slab is one more start, and not a search of the face's reconstructions, and the second joined cell is one more placing. A lower joined cell would have a higher work, and could have another line-up and dipole. The comparison with measurements had each search's own bare slabs and joined cell, so it doesn't test a work that is found this way.", "The pairs of endings were ranked before this one was started again, and another could come first if it were too. The standard errors don't allow for that."]}, "run_times": ["structure search with the learned potential PET-MAD and D3 (220 atoms): 402 s on 16 vCPUs (AMD EPYC).", "r²SCAN+rVV10 relaxation of a slab in our DFT code, 5 runs (100 to 220 atoms): 152 to 1,607 s each on 16 vCPUs (AMD EPYC, Intel Xeon).", "r²SCAN+rVV10 single point of a slab in our DFT code, 2 runs (220 atoms): 387 to 457 s each on 60 vCPUs (AMD EPYC).", "r²SCAN+rVV10 single point of a slab in our DFT code, 3 runs (100 to 120 atoms): 87 to 112 s each on 16 vCPUs (AMD EPYC).", "r²SCAN+rVV10 single point of a slab in our DFT code, 2 runs (220 atoms): 185 to 291 s each on 32 vCPUs (AMD EPYC).", "r²SCAN+rVV10 single point of a slab in our DFT code, 3 runs (100 to 120 atoms): 36 to 156 s each on 16 vCPUs (AMD EPYC, Intel Xeon).", "r²SCAN+rVV10 relaxation of a slab in our DFT code (100 atoms): 130 s on 16 vCPUs (AMD EPYC).", "search of a film's placings with the learned potential PET-MAD and D3 (220 atoms): 151 s on 16 vCPUs (AMD EPYC).", "r²SCAN+rVV10 relaxation of a slab in our DFT code (220 atoms): 392 s on 32 vCPUs (AMD EPYC)."]}